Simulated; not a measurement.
{"formula": "Y2ScInS6", "space_group": "R3", "property": "lattice thermal conductivity", "of": {"temperature_K": 600}, "method": {"name": "the phonons' Boltzmann equation with three-phonon, four-phonon and isotope scattering, and wave-like tunnelling between branches, on forces from r²SCAN", "program": "The DFT code, phono3py 4.13 and FourPhonon 1.3, with our own scripts for the force constants", "known_error": "In our test of r²SCAN near 300 K on 7 crystals with such strongly damped phonons, it was typically a factor of 1.4 from the measured value, and mostly too low."}, "notes": ["Y and Sc are ordered here on sites with like surroundings, over which a real sample may mix them at random. The conductivity is the ordered model's. Scattering by disorder is left out, so the disordered alloy's may be several times lower, above all where it mixes unlike masses.", "The conductivity is a mean over directions, for the perfect lattice as it is at 0 K, whether or not that survives to this temperature.", "The force constants were fitted to the forces in 142 randomly displaced supercells, with Born charges found by perturbation theory with r²SCAN.", "The strongest bonds set the cubic forces' share, which says little of a loosely held atom.", "The carriers' medians are weighted by the heat that each mode carries, and that of the free path needn't be the product of the other two. These medians follow whichever modes still carry the heat, so more scattering can raise them.", "Branches are counted from the lowest at each wavevector.", "The phonons' mesh has 1,089 wavevectors, and a listed mode's share of the heat is that of all its equivalent wavevectors together. The modes nearest Γ also stand for the longer waves that the mesh misses, so their shares, and those of the lowest frequencies, depend on the mesh.", "Tunnelling between branches is in the conductivity, and is left out of the shares of the heat and of the medians.", "An element's sites are numbered in the order in which the structure lists them.", "Wavevectors q are in the reciprocal axes of the conventional cell.", "The remaining notes are on the crystal's structure and ground state.", "The gap in r²SCAN is typically 20 to 30% too narrow, by our tests."], "caution": "Some of these results are doubtful; see the notes after them.", "values": {"conductivity_W_per_m_K": 1.3, "conductivity_by_axis_W_per_m_K": {"a": 1.3, "b": 1.3, "c": 1.4}, "isotopically_pure_conductivity_W_per_m_K": 1.3, "conductivity_in_100_nm_grains_W_per_m_K": 1.1, "conductivity_by_axis_within_one_100_nm_grain_W_per_m_K": {"a": 1.1, "b": 1.1, "c": 1.1}, "frequency_below_which_heat_is_carried_in_100_nm_grains_cm-1": {"50%": 48, "90%": 127}, "percent_of_heat_by_the_lowest_three_branches_in_100_nm_grains": 73, "lattice_thermal_diffusivity_mm2_per_s": 0.77, "isochoric_heat_capacity_MJ_per_m3_K": 1.73, "heat_carriers": {"median_free_path_nm": 19, "median_speed_km_per_s": 2.4, "median_lifetime_ps": 6.3, "percent_of_heat_capacity_that_carries_half_the_heat": 0.43}, "frequency_below_which_heat_is_carried_cm-1": {"50%": 42, "90%": 115}, "percent_of_heat_by_frequency_cm-1": {"0 to 20": 8, "20 to 40": 41, "40 to 60": 25, "60 to 80": 7, "80 to 100": 5, "100 to 120": 6, "120 to 140": 2, "140 to 160": 1, "160 to 180": 1, "180 to 200": 1, "over 200": 4}, "percent_of_heat_by_branch": {"1": 22, "2": 29, "3": 30, "4": 1, "5": 2, "6": 2, "7 to 30": 15}, "modes_that_carry_the_most_heat": [{"branch": 3, "at": "q = (1/11, 0, 0)", "equivalent_wavevectors": 6, "frequency_cm-1": 29, "speed_km_per_s": 5.5, "lifetime_ps": 21, "percent_of_heat": 9.8}, {"branch": 3, "at": "q = (0, 0, 1/3)", "equivalent_wavevectors": 2, "frequency_cm-1": 32, "speed_km_per_s": 5.0, "lifetime_ps": 24, "percent_of_heat": 4.4}, {"branch": 2, "at": "q = (1/11, 0, 0)", "equivalent_wavevectors": 6, "frequency_cm-1": 14, "speed_km_per_s": 2.7, "lifetime_ps": 32, "percent_of_heat": 3.8}, {"branch": 2, "at": "q = (0, 1/11, 1/3)", "equivalent_wavevectors": 6, "frequency_cm-1": 22, "speed_km_per_s": 2.6, "lifetime_ps": 32, "percent_of_heat": 3.5}, {"branch": 3, "at": "q = (1/11, 0, 1/3)", "equivalent_wavevectors": 6, "frequency_cm-1": 43, "speed_km_per_s": 5.1, "lifetime_ps": 8.0, "percent_of_heat": 3.3}, {"branch": 1, "at": "q = (1/11, 0, 0)", "equivalent_wavevectors": 6, "frequency_cm-1": 13, "speed_km_per_s": 2.4, "lifetime_ps": 29, "percent_of_heat": 2.6}, {"branch": 3, "at": "q = (0, 1/11, 1/3)", "equivalent_wavevectors": 6, "frequency_cm-1": 43, "speed_km_per_s": 5.0, "lifetime_ps": 5.8, "percent_of_heat": 2.3}, {"branch": 3, "at": "q = (1/11, 1/11, 0)", "equivalent_wavevectors": 6, "frequency_cm-1": 50, "speed_km_per_s": 5.2, "lifetime_ps": 6.7, "percent_of_heat": 2.3}], "heat_capacity_weighted_anharmonic_linewidth_percent_of_frequency": 5.9, "cubic_forces_at_classical_thermal_displacements_percent_of_harmonic": 27, "four_phonon_percent_of_heat_carrying_phonons_scattering": 11, "tunnelling_percent_of_conductivity": 24}, "structure": {"cell": {"a": 6.731, "c": 17.961}, "sites": [["Y", "3a", 0, 0, 0], ["Y", "3a", 0, 0, 0.4954], ["Sc", "3a", 0, 0, 0.6978], ["In", "3a", 0, 0, 0.2024], ["S", "9b", 0.0415, 0.348, 0.7683], ["S", "9b", 0.0427, 0.684, 0.2684]], "relaxed_in": "r²SCAN", "starting_structure": "a calculated one from the Alexandria database"}, "ground_state": {"method": "r²SCAN", "program": "dft", "energy_above_hull_meV_per_atom": 52, "magnetic_order": "none"}, "notes_on_the_results": {"notes": ["The conductivity would be 10% higher without four-phonon scattering, and unchanged in the relaxation-time approximation.", "Our own correction for the longest sound waves, which phono3py's mesh samples poorly, gives 12% of the conductivity.", "The grains' walls are taken to scatter every phonon. The conductivity in grains includes 0.32 W/(m K) of tunnelling, which was calculated again with the walls' scattering added to the modes' widths. The values by axis within one grain include tunnelling.", "Tunnelling isn't calculated again for the mean values without four-phonon scattering and with one isotope of each element, but is held at 0.32 W/(m K).", "By the fitted force constants, the lowest optical mode at Γ is 83 cm⁻¹, moving the atoms mostly along c, with 44% of its kinetic energy on In, 38% on Y (33% on Y2) and 16% on S (14% on S2); and the lowest mode of the waves that double the cell, at q = (0, 1/2, 1), is 55 cm⁻¹, with 38% of its kinetic energy on In, 31% on Y (16% on Y1 and 15% on Y2) and 28% on S (15% on S1 and 13% on S2). A mode can be low because its atoms are heavy, so these shares needn't show which atom is held most loosely.", "At 600 K its phonons are strongly damped. Heat then also shifts their frequencies, which is left out, and can change the value by a third or more.", "A separate calculation of its harmonic spectrum, by frozen waves, found no imaginary mode at its own wavevectors."]}, "run_times": {"this_property": ["Drawing of randomly displaced supercells: 1 s on 4 vCPUs (AMD EPYC).", "r²SCAN single point, 114 runs: from 5 s (50 atoms, 2×2×2 k-mesh) to 19 s (30 atoms, 32 k-points) on 16 vCPUs (AMD EPYC), summing to 20 min.", "r²SCAN single point, 32 runs (30 atoms): from 17 s (9 k-points) to 25 s (12 k-points) on 4 vCPUs (AMD EPYC), summing to 12 min.", "r²SCAN DFPT permittivity and Born charges with their ground state (10 atoms, 4×4×4 k-mesh, further k-points of its own for the field's response): 7 s on 16 vCPUs (AMD EPYC).", "phono3py and FourPhonon, phonon Boltzmann transport with three-phonon scattering and randomly sampled four-phonon processes, after a fit of force constants to given forces (10 atoms, 1,089 three-phonon q-points): 4.5 min on 16 vCPUs (AMD EPYC).", "Together these used 7.3 vCPU-hours."]}}